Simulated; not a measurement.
{"formula": "Rb3PbGe2Cl9", "space_group": "P-3m1", "property": "refractive index and optical absorption", "method": {"name": "r²SCAN with spin–orbit coupling, by independent particles, with the shift that would give HSE06's gap without the coupling, and without excitons, local fields or phonons", "program": "dft", "known_error": "In our tests it missed 15 measured gaps of compounds of Tl, Pb or Bi by 0.4 eV on average, mostly too low, and eight refractive indices were 4% too high."}, "notes": ["Each transition is smeared by 0.1 eV, which limits how well an onset is placed.", "If this is a halide perovskite, its gap with the coupling is far too narrow: in our tests by 0.5 eV with germanium, and in static cubic cells by 1.1 to 2.1 with tin and 1.5 with lead.", "The remaining notes are on the crystal's structure and ground state.", "Without spin–orbit coupling, the gap in r²SCAN+rVV10 of a compound of Pb, Bi or Po can be far wider than the real one, as it is in PbTe and Bi₂Te₃.", "With spin–orbit coupling a gap in r²SCAN+rVV10 is usually too narrow, so it needn't be nearer the real one than the gap without."], "caution": "Some of these results are doubtful; see the notes after them.", "structure": {"cell": {"a": 7.495, "c": 9.353}, "sites": [["Rb", "1a", 0, 0, 0], ["Rb", "2d", "1/3", "2/3", 0.3052], ["Pb", "1b", 0, 0, 0.5], ["Ge", "2d", "1/3", "2/3", 0.8404], ["Cl", "3e", 0.5, 0, 0], ["Cl", "6i", 0.1721, 0.8279, 0.6805]], "relaxed_in": "r²SCAN+rVV10", "starting_structure": "a calculated one from the Alexandria database"}, "values": {"refractive_index_at_long_wavelengths": 2.22, "electronic_permittivity": 4.92, "refractive_index_at_589_nm": 2.51, "refractive_index_at_589_nm_by_polarisation": {"across c": 2.49, "along c": 2.55}, "birefringence_at_long_wavelengths": 0.013, "birefringence_at_589_nm": 0.059, "abbe_number": null, "onset_of_direct_absorption_at_1_per_μm_eV": 1.22, "onset_above_band_gap_eV": 0.19, "onset_of_direct_absorption_at_10_per_μm_eV": 2.31, "direct_absorption_at_589_nm_per_μm": 5.3, "efficiency_of_an_ideal_solar_cell_0.5_μm_thick_by_direct_absorption_percent": 26.1}, "ground_state": {"method": "r²SCAN+rVV10", "program": "dft", "energy_above_hull_meV_per_atom": 64, "magnetic_order": "none"}, "notes_on_the_results": {"notes": ["Every transition is moved up by 0.36 eV, which without the coupling would make the least direct gap 1.63 eV, as in HSE06. The coupling narrows r²SCAN's least direct gap by 0.61 eV, to 0.66 eV, which the shift makes 1.03 eV. It narrows r²SCAN's band gap by 0.61 eV, and the same change turns the 1.63 eV in HSE06 into 1.03 eV.", "Up to 8 eV, the mean ε₂, smoothed by 0.1 eV, has peaks of 0.69 at 1.4 eV, 4.3 at 3.6 eV, 3.3 at 4.7 eV and 2.8 at 5.7 eV.", "Light of 589 nm lies above the direct gap, so the index there is the real part of a complex one, which we haven't tested and which can change fast with the wavelength. The mean index rises by 0.0948 from 656 to 486 nm, for an Abbe number of 16.0, which doesn't count, since the crystal absorbs at or near those wavelengths.", "Sunlight (AM1.5G) offers 46.9 mA/cm² above the band gap of 1.03 eV, of which a film 500 nm thick on a mirror, with no reflection at its front, absorbs 38.8. With only the radiative loss of a perfect absorber with that gap, a film's efficiency would be 26.1%.", "Without the coupling, by the same functional and shift, absorption would reach 1 per μm at 1.71 eV, which is 0.08 eV above its band gap of 1.63 eV; at 589 nm the absorption would be 5.3 per μm and the index 2.43; a film's efficiency would be 27.9%."]}, "run_times": {"this_property": ["r²SCAN single point, 2 runs (15 atoms): 8 s (18 k-points) and 21 s (100 k-points) on 4 vCPUs (Intel Xeon).", "r²SCAN single point with band energies, 2 runs (15 atoms, 18 k-points): 8 s (bands at 3 k-points) and 32 s (bands at 24 k-points) on 4 vCPUs (Intel Xeon).", "HSE06 single point with band energies (15 atoms, 36 k-points, bands at 1 k-point): 29 s on 16 vCPUs (Intel Xeon).", "r²SCAN+SOC single point with band energies (15 atoms, 18 k-points, with a search for the band edges over many further k-points): 13 s on 16 vCPUs (Intel Xeon).", "r²SCAN+SOC single point with independent-particle optics (15 atoms, 72 k-points, 1,944-point k-mesh for the optics, 292 bands): 16 min on 16 vCPUs (Intel Xeon).", "r²SCAN single point with independent-particle optics (15 atoms, 72 k-points, 1,944-point k-mesh for the optics, 146 bands): 66 s on 16 vCPUs (Intel Xeon).", "r²SCAN single point with independent-particle optics (15 atoms, 36 k-points, 146 bands, k·p interpolation between the k-points): 1.8 min on 4 vCPUs (Intel Xeon).", "Together these used 5.0 vCPU-hours."]}}